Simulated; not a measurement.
{"property": "core-level binding energies and their shifts (XPS)", "surface": "bare W(110)", "species": "Mo(CO)6 (hexacarbonylmolybdenum), adsorbed whole. 3 of its C are each bonded to 3 W of the surface; 1 of its O is bonded to 1 W of the surface; 2 of its O are each bonded to 2 W of the surface.", "structure_from": "r²SCAN+rVV10 in our DFT code relaxed it, after a search with a learned potential. It's the lowest structure found in which the adsorbate stays whole, but the search also met a lower product of a reaction. In that functional it lies at -5.16 eV from the clean slab and the free adsorbate.", "series": ["Core levels after adsorption of the metal carbonyls on bare W(110), changing the metal", "Core levels after adsorption of compounds of Mo on bare W(110), changing the ligands", "Core levels after adsorption of Mo(CO)6 on the close-packed faces of bare metals, changing the metal", "Core levels after adsorption of Mo(CO)6 on the metals, nitrides and oxides that meet in selective deposition, changing the surface"], "slab": "The slab was cut from the bulk crystal, with 4 atomic layers. The lowest 2 are held at the bulk's places. Here its cell has 64 W, Mo, 6 C and 6 O in all, on 1.13 nm², which makes 0.88 of the added species per nm².", "definition": "A binding energy is the energy that takes one electron out of that atom's core shell, with the other electrons relaxed and the nuclei held, as in the main line of an X-ray photoelectron spectrum (XPS). It counts from the Fermi level. For a shift from a gas, the clean face's work function is added. A shift is this line less the other, so that a positive one is a higher binding energy. Its initial-state part is the change in the depth of the shell's Kohn–Sham level without a hole, and its final-state part is the rest, which is negative where the hole is better screened. Satellites, multiplets and vibrations are left out.", "method": "Plane-wave PAW DFT in VASP 6.6.1, in r²SCAN, RPBE and PBEsol, all on that one structure, with a cutoff of 450 eV, real-space projectors, Gaussian smearing of 0.15 eV, a Γ-centred 3×3 mesh, and the Coulomb kernel cut off across the vacuum. The PAW files are W_sv_GW, Mo_sv, C and O. Each energy is the difference of two self-consistent total energies, with and without the hole (ΔSCF). The hole is spherical and has no spin, and the rest of the core is frozen. The runs have no spin. The electron goes to the Fermi level. Our own classical correction, for a charge and its mirror image with the calculated dipole, takes out the repulsion of the hole's periodic images. Charges are Bader's, from critic2, and count the hole's own. They're only a rough guide to a shift, since a hole makes its atom's basin swell, and the border between two atoms of one element moves easily. So a species' gain of Bader electrons overstates what the hole draws from the slab, most of all where its atom is bonded to the surface. A bond here is a distance within about 0.4 Å of the sum of two covalent radii.", "scale": "The calculation gives only differences, so each functional is made to match one measured line of each element, which no shift depends on: Mo 3d5/2 at 227.9 eV from the Fermi level in molybdenum (as given by the X-Ray Data Booklet); O 1s at 539.9 eV in H2O gas (as given by Ozaki et al., 2016); C 1s at 290.84 eV in CH4 gas (as given by Wang and Chong, 2025); W 4f7/2 at 31.4 eV from the Fermi level in tungsten (as given by the X-Ray Data Booklet).", "known_errors": "Our lab check was on faces of metals, clean and with atoms or small molecules. r²SCAN missed 19 measured shifts of the substrate's own top atoms by 0.07 eV on average, or 20% of their mean size (RPBE by 0.06 eV and PBEsol by 0.06 eV), and by 0.1 at most, and had the right sign in 15 of the 15 of 0.2 eV or more. It missed 34 binding energies by 0.20 eV on average, or 0.05% (RPBE by 0.26 eV and PBEsol by 0.27 eV), and by 0.7 at most. In a change of those from one species or surface to another it missed by 0.29 eV, or 23% of the changes' mean size. That met our own marks. It had no case like this one, with such a species on this sort of substrate, so these values' errors may be larger. A transition metal's own line in a compound is less sure: r²SCAN missed 6 measured shifts of Ti, Cr, Fe and Co between gases by 0.45 eV on average, or 18% (HSE06 by 0.30 eV). The scale of Mo is set in a metallic crystal, and carries over to other materials less well. On such scales r²SCAN's binding energies of gases were off from measurements by -0.1 to +0.1 eV for Sn, -1.2 to -0.3 eV for Ti, -1.1 to -0.3 eV for Cr, +0.3 to +0.4 eV for Fe and +0.2 to +0.9 eV for Co (at most 0.3%), and no other element was tested. A distance between such a line and another element's has that error too, and shifts between like compounds should be surer. On the molecules by which we chose the PAW files, r²SCAN's shifts differed on average from those of all-electron PySCF, whose whole core relaxes, by 0.17 eV for Mo (3%; 4 molecules; 0.04 eV in the final-state part alone), 0.03 eV for O (2%; 8 molecules; 0.05 eV in the final-state part alone), 0.05 eV for C (1%; 10 molecules; 0.03 eV in the final-state part alone) and 0.07 eV for W (1%; 4 molecules; 0.03 eV in the final-state part alone). In tests on Al, Cu or Ru, a line moved by 0.02 eV on average and 0.07 at most with the holes twice as far apart, at the same coverage (6 holes, in PBEsol); by 0.01 eV on average and 0.02 at most with a finer k-mesh (6 holes, in PBEsol); by 0.04 eV on average and 0.14 at most with a cutoff of 600 eV and exact projectors (6 holes, in r²SCAN). At the top of a tall species the holes' distance moved one by 0.11 eV. No thicker slab of a metal was tested. No shift of a surface species from a free molecule was checked against measurements, and such a one also has the error of the face's vacuum level. The lines are for this coverage, and include the field of the species in the other cells. In three PBEsol tests outside metals, a quarter of the coverage moved a line by 0.14 to 0.37 eV, or 14 to 27% of the species' change to the vacuum level. A line also depends on its structure: bonds 0.02 Å shorter moved one molecule's Hf 4f by 0.22 eV.", "substrate": {"about": "Its own lines are of a hole in a supercell of 64 atoms of the bulk crystal, at the slab's calculated lattice. The scales' crystals have lattices of their own, so even a pure metal's line can differ a little from the one that sets its scale.", "binding_energy_eV": {"W 4f7/2": {"r²SCAN": 31.39, "RPBE": 31.39, "PBEsol": 31.39}}, "clean_face's_work_function_eV": {"r²SCAN": 4.92, "RPBE": 4.68, "PBEsol": 4.92}, "work_function_with_the_species_in_r²SCAN_eV": 4.89}, "lines": [{"line": "Mo 3d5/2", "atom": "Mo1", "which_is": "Mo in Mo(CO)6, bonded to 6 C", "atoms_like_it_with_itself": 1, "bond_lengths_ang": {"C": [2.06, 2.07, 2.08, 2.1, 2.14, 2.14]}, "height_over_the_clean_face's_outermost_heavy_atom_ang": 2.5, "binding_energy_eV": {"r²SCAN": 227.89, "RPBE": 227.9, "PBEsol": 227.85}, "shifts": [{"from": "free Mo(CO)6's Mo bonded to 6 C", "eV": {"r²SCAN": -2.05, "RPBE": -2.13, "PBEsol": -2.02}, "initial-state_part_in_r²SCAN_eV": 0.53, "final-state_part_in_r²SCAN_eV": -2.58}], "in_r²SCAN": {"bader_charge_without_and_with_the_hole_e": [1.33, 0.96], "species'_gain_of_bader_electrons_with_the_hole": 0.97, "correction_for_the_hole's_images_already_included_eV": 0.0}}, {"line": "O 1s", "atom": "O2", "which_is": "O in Mo(CO)6, bonded to C, and to 2 W of the surface", "atoms_like_it_with_itself": 2, "bond_lengths_ang": {"C": [1.37], "surface W": [2.13, 2.25]}, "height_over_the_clean_face's_outermost_heavy_atom_ang": 1.7, "binding_energy_eV": {"r²SCAN": 531.36, "RPBE": 531.41, "PBEsol": 531.59}, "shifts": [{"from": "free Mo(CO)6's O bonded to C", "eV": {"r²SCAN": -3.51, "RPBE": -3.47, "PBEsol": -3.29}, "initial-state_part_in_r²SCAN_eV": -0.53, "final-state_part_in_r²SCAN_eV": -2.98}], "in_r²SCAN": {"bader_charge_without_and_with_the_hole_e": [-1.14, -0.76], "species'_gain_of_bader_electrons_with_the_hole": 0.8, "correction_for_the_hole's_images_already_included_eV": 0.0}}, {"line": "C 1s", "atom": "C3", "which_is": "C in Mo(CO)6, bonded to O and Mo, and to 3 W of the surface", "atoms_like_it_with_itself": 3, "bond_lengths_ang": {"O": [1.37], "Mo": [2.14], "surface W": [2.14, 2.18, 2.35]}, "height_over_the_clean_face's_outermost_heavy_atom_ang": 1.4, "binding_energy_eV": {"r²SCAN": 284.5, "RPBE": 284.58, "PBEsol": 284.8}, "shifts": [{"from": "free Mo(CO)6's C bonded to O and Mo", "eV": {"r²SCAN": -3.98, "RPBE": -3.79, "PBEsol": -3.69}, "initial-state_part_in_r²SCAN_eV": -0.5, "final-state_part_in_r²SCAN_eV": -3.48}], "in_r²SCAN": {"bader_charge_without_and_with_the_hole_e": [-0.34, -0.81], "species'_gain_of_bader_electrons_with_the_hole": 1.05, "range_of_the_like_atoms'_initial-state_shifts_from_this_one_eV": [-0.01, 0.05], "correction_for_the_hole's_images_already_included_eV": 0.0}}, {"line": "O 1s", "atom": "O4", "which_is": "O in Mo(CO)6, bonded to C, and to W of the surface", "atoms_like_it_with_itself": 1, "bond_lengths_ang": {"C": [1.28], "surface W": [2.11]}, "height_over_the_clean_face's_outermost_heavy_atom_ang": 2.2, "binding_energy_eV": {"r²SCAN": 530.6, "RPBE": 530.65, "PBEsol": 530.8}, "shifts": [{"from": "free Mo(CO)6's O bonded to C", "eV": {"r²SCAN": -4.27, "RPBE": -4.23, "PBEsol": -4.08}, "initial-state_part_in_r²SCAN_eV": -1.22, "final-state_part_in_r²SCAN_eV": -3.05}], "in_r²SCAN": {"bader_charge_without_and_with_the_hole_e": [-1.14, -0.76], "species'_gain_of_bader_electrons_with_the_hole": 0.87, "correction_for_the_hole's_images_already_included_eV": 0.0}}, {"line": "O 1s", "atom": "O5", "which_is": "O in Mo(CO)6, bonded to C", "atoms_like_it_with_itself": 3, "bond_lengths_ang": {"C": [1.14]}, "height_over_the_clean_face's_outermost_heavy_atom_ang": 4.4, "doubt": "The hole draws much of an electron from the slab, although it lies over 4 Å above the surface. That state may be weak in a spectrum, whose main line would then lie higher.", "binding_energy_eV": {"r²SCAN": 532.82, "RPBE": 532.74, "PBEsol": 532.82}, "shifts": [{"from": "free Mo(CO)6's O bonded to C", "eV": {"r²SCAN": -2.05, "RPBE": -2.14, "PBEsol": -2.06}, "initial-state_part_in_r²SCAN_eV": 0.31, "final-state_part_in_r²SCAN_eV": -2.36}], "in_r²SCAN": {"bader_charge_without_and_with_the_hole_e": [-1.12, -0.72], "species'_gain_of_bader_electrons_with_the_hole": 0.91, "range_of_the_like_atoms'_initial-state_shifts_from_this_one_eV": [0.0, 0.1], "correction_for_the_hole's_images_already_included_eV": -0.02}}, {"line": "C 1s", "atom": "C6", "which_is": "C in Mo(CO)6, bonded to O and Mo", "atoms_like_it_with_itself": 3, "bond_lengths_ang": {"O": [1.14], "Mo": [2.07]}, "height_over_the_clean_face's_outermost_heavy_atom_ang": 3.7, "binding_energy_eV": {"r²SCAN": 286.05, "RPBE": 285.85, "PBEsol": 286.08}, "shifts": [{"from": "free Mo(CO)6's C bonded to O and Mo", "eV": {"r²SCAN": -2.44, "RPBE": -2.52, "PBEsol": -2.41}, "initial-state_part_in_r²SCAN_eV": 0.29, "final-state_part_in_r²SCAN_eV": -2.73}], "in_r²SCAN": {"bader_charge_without_and_with_the_hole_e": [0.94, 0.3], "species'_gain_of_bader_electrons_with_the_hole": 0.97, "correction_for_the_hole's_images_already_included_eV": 0.0}}, {"line": "W 4f7/2", "atom": "W7", "which_is": "surface W bonded to 10 W, and to 2 C of the species", "atoms_like_it_with_itself": 1, "bond_lengths_ang": {"W": "2.68 to 3.24", "species C": [2.14, 2.15]}, "height_over_the_clean_face's_outermost_heavy_atom_ang": -0.1, "binding_energy_eV": {"r²SCAN": 30.96, "RPBE": 30.98, "PBEsol": 30.98}, "shifts": [{"from": "the substrate's own line", "eV": {"r²SCAN": -0.43, "RPBE": -0.41, "PBEsol": -0.41}, "initial-state_part_in_r²SCAN_eV": -0.37, "final-state_part_in_r²SCAN_eV": -0.06}], "in_r²SCAN": {"bader_charge_without_and_with_the_hole_e": [0.37, -0.21], "correction_for_the_hole's_images_already_included_eV": 0.0}}, {"line": "W 4f7/2", "atom": "W8", "which_is": "surface W bonded to 10 W, and to 2 C of the species", "atoms_like_it_with_itself": 2, "bond_lengths_ang": {"W": "2.72 to 3.25", "species C": [2.35, 2.36]}, "height_over_the_clean_face's_outermost_heavy_atom_ang": 0.2, "binding_energy_eV": {"r²SCAN": 31.53, "RPBE": 31.51, "PBEsol": 31.51}, "shifts": [{"from": "the substrate's own line", "eV": {"r²SCAN": 0.14, "RPBE": 0.12, "PBEsol": 0.12}, "initial-state_part_in_r²SCAN_eV": 0.32, "final-state_part_in_r²SCAN_eV": -0.18}], "in_r²SCAN": {"bader_charge_without_and_with_the_hole_e": [0.42, -0.14], "correction_for_the_hole's_images_already_included_eV": 0.0}}, {"line": "W 4f7/2", "atom": "W9", "which_is": "surface W bonded to 10 W, and to O and C of the species", "atoms_like_it_with_itself": 3, "bond_lengths_ang": {"W": "2.68 to 3.23", "species O": [2.13], "species C": [2.18]}, "height_over_the_clean_face's_outermost_heavy_atom_ang": 0.0, "binding_energy_eV": {"r²SCAN": 31.35, "RPBE": 31.35, "PBEsol": 31.35}, "shifts": [{"from": "the substrate's own line", "eV": {"r²SCAN": -0.04, "RPBE": -0.04, "PBEsol": -0.04}, "initial-state_part_in_r²SCAN_eV": 0.05, "final-state_part_in_r²SCAN_eV": -0.09}], "in_r²SCAN": {"bader_charge_without_and_with_the_hole_e": [0.36, -0.21], "range_of_the_like_atoms'_initial-state_shifts_from_this_one_eV": [-0.05, 0.03], "correction_for_the_hole's_images_already_included_eV": 0.0}}, {"line": "W 4f7/2", "atom": "W10", "which_is": "surface W bonded to 10 W, and to O of the species", "atoms_like_it_with_itself": 2, "bond_lengths_ang": {"W": "2.69 to 3.26", "species O": [2.25]}, "height_over_the_clean_face's_outermost_heavy_atom_ang": 0.1, "binding_energy_eV": {"r²SCAN": 31.36, "RPBE": 31.36, "PBEsol": 31.37}, "shifts": [{"from": "the substrate's own line", "eV": {"r²SCAN": -0.03, "RPBE": -0.03, "PBEsol": -0.02}, "initial-state_part_in_r²SCAN_eV": 0.14, "final-state_part_in_r²SCAN_eV": -0.17}], "in_r²SCAN": {"bader_charge_without_and_with_the_hole_e": [0.23, -0.32], "correction_for_the_hole's_images_already_included_eV": 0.0}}], "agreement_of_the_functionals": {"shifts_whose_sign_they_agree_on": 8, "shifts_whose_sign_they_disagree_on": 0, "other_shifts_within_0.1_eV_of_zero_in_one_or_more": 2, "their_mean_span": "0.11 eV, or 6% of the shifts' mean size"}, "clean_face's_top_atoms'_binding_energies_in_r²SCAN_eV": ["W bonded to 10 W, 0.0 Å deep: 31.16", "W bonded to 14 W, 2.2 Å deep: 31.40"], "structure": {"about": "In Å, with z along the outward normal. The atoms with lines are numbered, and the rest of the species and the slab's nearest atoms follow.", "cell_ang": [[10.951, 0.0, 0.0], [-3.65, 10.325, 0.0], [0.0, 0.0, 22.0]], "atoms": ["Mo1 0.00 0.00 0.00", "O2 -3.04 -0.72 -0.77", "C3 -1.71 -0.68 -1.10", "O4 2.56 -1.81 -0.33", "O5 2.31 1.07 1.95", "C6 1.48 0.69 1.27", "W7 -1.03 0.74 -2.54", "W8 -0.10 -1.89 -2.30", "W9 -2.81 -1.95 -2.49", "W10 -1.86 3.33 -2.39", "C 0.13 1.84 -1.09", "O -0.30 3.11 -0.78", "C -1.38 1.09 1.11", "O -2.12 1.69 1.73", "C 1.57 -1.15 -0.80", "C -0.39 -1.61 1.23", "O -0.63 -2.51 1.89", "W 0.92 3.33 -2.49", "W 2.72 -1.90 -2.42", "W -3.75 0.68 -2.38", "W 1.77 0.76 -2.30", "W -1.89 -0.62 -4.67", "W -0.02 2.02 -4.67", "W -3.71 -3.19 -4.68", "W -1.87 -4.46 -2.50", "W -4.55 3.24 -2.47", "W -2.78 5.87 -2.50", "W -0.95 4.58 -4.64", "W -5.55 -1.89 -2.52", "W -2.79 2.00 -4.63", "W 0.86 -0.58 -4.59", "W -0.98 -3.17 -4.65", "W -4.61 -4.46 -2.54", "W -4.61 -0.60 -4.64", "W -3.69 4.56 -4.63", "W -0.05 5.89 -2.52", "W 1.74 -3.16 -4.65"]}, "run_times": ["the ground state of a slab in VASP, in PBEsol and then RPBE and then r²SCAN (77 atoms): 5,573 s on 16 vCPUs (AMD EPYC).", "a core hole of a slab in VASP, in PBEsol and then RPBE and then r²SCAN, 10 runs (77 atoms): 5,508 to 9,738 s each on 16 vCPUs (AMD EPYC)."]}